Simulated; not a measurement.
{"formula": "CsPb2Br5", "space_group": "I4/mcm", "property": "relaxed structure and ground state", "method": {"name": "SCAN", "program": "VASP 6.6.1", "in_general": "The crystal is relaxed with density functional theory in VASP, a plane-wave PAW code, using SCAN, a meta-GGA functional, with spin. DFT starts from a learned potential's guess (PET-MAD or PET-OMat) where that lies near the starting structure, and from the starting structure too where the guess goes far. A few collinear magnetic orders are tried wherever a moment survives, and the relaxation keeps the starting symmetry unless such an order lowers it. All this is at 0 K, for perfectly ordered crystals, without zero-point energy, spin–orbit coupling, a Hubbard U or long-range dispersion forces. VASP gives the energies, forces and stresses, and our own optimiser moves the atoms and the cell, with the stress corrected for the finite cutoff.", "caveats": ["Spin–orbit coupling, which is left out, may narrow this gap. In our tests on 186 insulators with lead, pooled over methods from PBE and r²SCAN to hybrids and G₀W₀, it took 0.3 eV off the gap in the median, and up to 1.4."]}, "values": {"volume_Å3_per_atom": 34.81, "density_g_per_cm3": 5.65, "formation_energy_eV_per_atom": -1.269, "band_gap_eV": 3.29, "least_direct_gap_eV": 3.48, "magnetic_order": "none"}, "structure": {"cell": {"a": 8.498, "c": 15.423}, "sites": [["Cs", "4a", 0, 0, 0.25], ["Pb", "8h", 0.1678, 0.6678, 0], ["Br", "4c", 0, 0, 0], ["Br", "16l", 0.1535, 0.6535, 0.3725]], "relaxed_in": "SCAN", "starting_structure": "a calculated one from the Materials Project", "before_relaxation": {"space_group": "I4/mcm", "cell": {"a": 8.537, "c": 15.586}, "sites": [["Cs", "4a", 0, 0, 0.25], ["Pb", "8h", 0.1674, 0.6674, 0], ["Br", "4c", 0, 0, 0], ["Br", "16l", 0.1538, 0.6538, 0.3736]]}}, "notes_on_the_results": {"notes": ["Relaxed CsPb₂Br₅: space group I4/mcm, 16 atoms in the primitive cell, 34.81 Å³ per atom, 5.65 g/cm³", "Neighbours: Cs has 10 Br (8 at 3.73 and 2 at 3.86 Å). Pb has 8 Br (2 at 2.91, 2 at 3.16 and 4 at 3.37 Å). Br1 has 4 Pb at 3.16 Å and 2 Cs at 3.86 Å. Br2 has 3 Pb (1 at 2.91 and 2 at 3.37 Å) and 2 Cs at 3.73 Å.", "Formation energy: −1.269 eV per atom, from bcc Cs (space group Im-3m), fcc Pb (space group Fm-3m) and solid Br₂ (space group Cmce).", "Magnetism: no moments survive from a start with parallel spins.", "Band gap (SCAN): 3.29 eV, indirect, from a point near k = (0.5, 0, 0.03) to the zone-boundary point k = (0, 0, 1). The least direct gap is 3.48 eV, at the zone-boundary point k = (0, 0, 1). Spin–orbit coupling, which is left out, may narrow this gap. In our tests on 186 insulators with lead, pooled over methods from PBE and r²SCAN to hybrids and G₀W₀, it took 0.3 eV off the gap in the median, and up to 1.4. Here k is in the reciprocal axes of the conventional cell."]}, "run_times": {"this_calculation": ["The learned potential PET-MAD, first guess at the structure, which DFT may not use (16 atoms): 8 s on 4 vCPUs (AMD EPYC).", "VASP, SCAN single point, 2 runs (16 atoms): 5.1 min (36 k-points) and 5.2 min (16 k-points, spin-polarised, light settings) on 4 vCPUs (AMD EPYC).", "The learned potential PET-OMat, finite-difference Hessian to precondition DFT's relaxation (16 atoms): 13 s on 4 vCPUs (AMD EPYC).", "VASP, SCAN relaxation (16 atoms, 16 k-points, 4 steps): 6.4 min on 16 vCPUs (AMD EPYC).", "VASP, SCAN single point with band energies (16 atoms, 16 k-points, bands at 69 k-points): 12 min on 16 vCPUs (AMD EPYC).", "Together these used 5.7 vCPU-hours."]}}